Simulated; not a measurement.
{"formula": "Mn2RuN", "space_group": "R3m", "property": "magnetocrystalline anisotropy and orbital moments", "method": {"name": "r²SCAN with spin–orbit coupling, in the projected form, by second variation, summed by tetrahedra, without the spins' canting", "program": "dft", "known_error": "On 20 ferromagnetic metals in our tests, given their measured structures and orders, it had the measured easy direction for 16 and the anisotropy constant within a factor of two for 10, but another order can reverse its sign. r²SCAN has no unique form for spins that can tilt. On 60 random magnets with small cells, in the DFT code but with smearing, older PAW data and coarser k-meshes, the spin–orbit part in its multicollinear form, which we trust less, differed from the projected form's by a median of 21%, and had the other sign for 6."}, "notes": ["The anisotropy is for 0 K, and includes the dipolar energy. We haven't tested the orbital moments against measurements.", "The remaining notes are on the crystal's structure and ground state.", "r²SCAN can give a metal moments that are too large, or that the real one lacks, and can choose the wrong order.", "r²SCAN's large moments on Mn made several metals' volumes over 5% too large in our tests."], "caution": "The crystal's structure or ground state is in some doubt; see the notes after the results.", "values": {"anisotropy_constant_MJ_per_m3": 1.13, "anisotropy_energy_meV_per_magnetic_atom": 0.16, "easy_axis": "[1 0.50 −0.03]", "hard_axis": "[1 0.50 0.57]", "direction_is_clear_of_the_k_point_error": true, "orbital_moments_μB": {"spins along [1 0.50 −0.03]": {"Mn1": 0.014, "Mn2": 0.015, "Ru": 0.033, "N": -0.003}, "spins along b": {"Mn1": 0.009, "Mn2": 0.012, "Ru": 0.025, "N": 0.001}}}, "structure": {"cell": {"a": 2.806, "c": 19.698}, "sites": [["Mn", "3a", 0, 0, 0], ["Mn", "3a", 0, 0, 0.2112], ["Ru", "3a", 0, 0, 0.4401], ["N", "3a", 0, 0, 0.6046]], "relaxed_in": "r²SCAN", "starting_structure": "a calculated one from the Alexandria database"}, "ground_state": {"method": "r²SCAN", "program": "dft", "energy_above_hull_meV_per_atom": 101, "magnetic_order": "antiferromagnetic"}, "notes_on_the_results": {"notes": ["In the calculated order, spins are opposed in 2/3 of the Mn1–Mn1 pairs at 2.81 Å and in 2/3 of the Mn2–Mn2 pairs at 2.81 Å. An element's sites are numbered as they come in the structure. The real crystal's pattern can be another.", "Spin–orbit coupling is added to the collinear state by second variation. In r²SCAN the spin moments within atomic spheres are Mn1 ±3.07, Mn2 ±2.80, Ru ±0.28, N ±0.04 μB.", "The easiest direction is [1 0.50 −0.03]. Spins along b cost 0.158 meV per magnetic atom more, and along [1 0.50 0.57], the hardest, 0.338. The barrier between the first two is K = 1.13 MJ/m³, to within about 0.06 from the k-points and how they are summed. The order has less symmetry than the crystal, and this is for the domain whose spins are reversed by the shortest step along [110] and kept by that along b.", "In meV per magnetic atom, the energy along b less that along [1 0.50 −0.03] is made of +0.261 from spin–orbit coupling in second variation with smearing, +0.004 from removing the smearing and −0.108 from the dipolar fields between the atoms (without a sample's shape). Half the change in each element's spin–orbit energy is Mn +0.063, Ru +0.192, N −0.003. That splits what two elements cause together equally between them, and would add up to the first part if second order were exact.", "Orbital moments are means over a site's atoms, projected on orthogonalised (Löwdin) atomic orbitals, in second variation, and positive where parallel to the atom's spin.", "The dipolar part is summed over the spin density of the run without spin–orbit coupling. It leaves out each atom's field on itself, taking an atom to be all the points that lie nearest to it. With touching spheres as the atoms, it would be −0.104 meV per magnetic atom, in place of −0.108.", "In its projected form, r²SCAN sees the spin density only along the direction that is being tested, so a tilt of the spins away from that direction has no exchange field. Symmetry lets the spins cant when they lie along some of these directions. The projected form leaves out the energy of that canting, which can exceed the whole anisotropy, and reverse its sign.", "The finest k-mesh has 3,456 points. The directions' energies are summed on it by tetrahedra, which have no smearing but converge more slowly with the k-mesh. The density, the spin and orbital moments and the elements' shares have a Gaussian smearing of 0.1 eV. The PAW data and the cutoff, of 561 eV, are the defaults of the DFT code.", "The remaining notes are on the crystal's structure and ground state.", "In its magnetic order, a distortion strains the crystal by up to 0.5% and shifts atoms by up to 0.05 Å, which is averaged out in the structure that is given."]}, "run_times": {"this_property": ["r²SCAN single point (8 atoms, 432 k-points, spin-polarised): 27 s on 4 vCPUs (Intel Xeon).", "NumPy and SciPy, dipolar sum over the spin density: 2 s on 4 vCPUs (Intel Xeon).", "r²SCAN single point with force-theorem magnetic anisotropy, continued from the converged state (8 atoms, 432 k-points, 3,456-point k-mesh for the non-self-consistent bands, spin-polarised): 7.3 min on 4 vCPUs (Intel Xeon).", "Together these used 31 vCPU-minutes."]}}